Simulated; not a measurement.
{"formula": "Ti2Ni2Cu3", "space_group": "C2/m", "property": "orbital make-up of the electronic states", "method": {"name": "r²SCAN, with Löwdin's projections of the states", "program": "our DFT code", "known_error": "In our tests on 61 crystals, our DFT code and VASP agreed within 0.05 eV on a centre and 1 point on a share nine times in ten, but another choice of orbitals often changes a share by 10 to 60% of itself, and typically moves a centre by 0.1 eV, or by 0.3 for an early metal's d and 0.7 for a metal's p."}, "notes": ["Our DFT code projects the states on free atoms' orbitals, made orthogonal by Löwdin's method, and our own script averages over energy, so counts and shares are approximate.", "A shell's centre is the mean energy of the middle 80% of its filled states, over all its element's atoms, and its marks are the means around their 10% and 90% points. Its count includes its share of the bonds, so a formally empty shell has one too.", "Energies are from the Fermi level, and states are counted down to −12 eV, or −17 for Ti 3d. A shell may have gaps between its marks, so its centre is a mean and needn't be a level. Weight in a distant band can pull a mark far out, and the centre too.", "Densities of states are of both spins, and are converged to about 5%, except beside narrow peaks and in dips. Those at the Fermi level are averaged over about 0.1 eV, so beside a steep edge they take in its tail.", "The rest of the states lies in shells that aren't named, such as most elements' outer s, or in no orbital, as between the atoms. Most metals' empty p shells aren't projected on, so their neighbours' counts and shares take in part of that weight."], "values": {"filled_shells": {"Ti 3d": {"electrons_per_atom": 3.0, "centre_eV": -2.42, "lower_mark_eV": -4.8, "upper_mark_eV": -0.4}, "Ni 3d": {"electrons_per_atom": 8.8, "centre_eV": -2.24, "lower_mark_eV": -3.7, "upper_mark_eV": -1.2}, "Cu 3d": {"electrons_per_atom": 9.7, "centre_eV": -3.58, "lower_mark_eV": -4.7, "upper_mark_eV": -2.3}}, "states_at_the_fermi_level_per_eV_per_atom": 0.44, "mean_states_per_eV_per_atom_in_ranges_from_the_fermi_level": {"−1.5 to 0 eV": 0.82, "−0.3 to 0 eV": 0.45, "0 to 0.3 eV": 0.5, "0 to 1.5 eV": 0.82}, "shares_at_the_fermi_level_percent": {"Ti 3d": 49, "Ni 3d": 18, "Cu 3d": 9, "the rest": 23}, "states_at_the_fermi_level_per_eV_per_atom_of_its_element": {"Ti 3d": 0.77, "Ni 3d": 0.28, "Cu 3d": 0.096}}, "structure": {"cell": {"a": 8.344, "b": 3.43, "c": 6.097, "beta": 96.38}, "sites": [["Ti", "4i", 0.4168, 0, 0.291], ["Ni", "4i", 0.1389, 0, 0.43], ["Cu", "2a", 0, 0, 0], ["Cu", "4i", 0.2957, 0, 0.8617]], "relaxed_in": "r²SCAN", "starting_structure": "a calculated one from the Alexandria database"}, "ground_state": {"method": "r²SCAN", "program": "our DFT code", "energy_above_hull_meV_per_atom": 35, "magnetic_order": "none"}, "notes_on_the_results": {"notes": ["Within 1.5 eV of the Fermi level the density of states, per eV and atom and averaged over about 0.1 eV, is highest (2.10) at −1.40 eV. Within 1.5 eV of the Fermi level it is lowest (0.44) at −0.30 eV."]}, "run_times": {"this_property": ["Our DFT code, r²SCAN single point with density of states (7 atoms, 726 k-points, 4,851-point k-mesh for the density of states): 38 s on 16 vCPUs (AMD EPYC)."]}}